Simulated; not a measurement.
{"formula": "Pd14AuSn", "space_group": "Amm2", "property": "relaxed structure and formation energy", "method": {"name": "r²SCAN", "program": "dft", "known_error": "On alloys and other crystals with few anions or none in our tests, it missed measured formation enthalpies by 0.05 eV per atom and volumes by 1.5% on average. Its competing phases and elements may have used any of our builds. Put on one zero, their energies agreed within 0.13 meV per atom in nine of ten, but about one magnetic run in fifty ended in another state."}, "notes": ["A learned potential took the relaxation's first steps, and DFT finished it. No distortion of lower symmetry was looked for, except any that an order of spins or orbitals brings, so the crystal may be unstable against one.", "The values with spin–orbit coupling rest on a further run, with no atom moved and the spins started along c. All the others leave it out.", "The hull is built from a list of measured and predicted phases of these elements, in the same method. Most of those were relaxed by a learned potential and then loosely by DFT, which in a few left the potential's cell as it was.", "In our tests the cohesive energies of 22 transition metals missed by 0.4 eV per atom on average, and a compound carries its elements' errors in proportion.", "The states at the Fermi level are averaged over about 0.1 eV.", "A label such as Pd1 counts that element's sites, in the structure's order.", "The formation energy is relative to fcc Pd (ferromagnetic in r²SCAN, unlike the real metal; the moments lower that metal by about 10 meV per Pd atom), fcc Au and grey Sn.", "Our list of phases has no other structure of this formula, so none was compared.", "r²SCAN puts grey tin, the reference for Sn, about 0.1 eV per atom too far below white tin, the metal (against the real difference in Mehl et al., arXiv:2010.07168). So a metal's formation energy can be about 0.1 eV too high for each Sn atom, as our fit to measured intermetallics also finds, with a wide scatter. That changes its energy above the hull only where elemental Sn is a competing phase."], "caution": "Some of these results are doubtful; see the notes after them.", "values": {"formation_energy_eV_per_atom": -0.11, "energy_above_hull_meV_per_atom": 40, "cohesive_energy_eV_per_atom": 4.12, "band_gap_eV": 0.0, "states_at_fermi_level_per_eV_per_atom": 1.19, "unenhanced_sommerfeld_coefficient_mJ_per_K2_per_mol_of_atoms": 2.8, "density_g_per_cm3": 12.17, "volume_Å3_per_atom": 15.39, "magnetic_order": "ferromagnetic", "kind_of_order_is_decided_in_this_method": false, "net_moment_μB_per_formula_unit": 3.03, "formation_energy_with_spin_orbit_eV_per_atom": -0.112, "band_gap_with_spin_orbit_eV": 0.0, "states_at_fermi_level_with_spin_orbit_per_eV_per_atom": 1.26, "dimensions_of_bonding": 3, "is_polar": true, "nearest_neighbours_Å": {"Pd–Au": 2.77, "Pd–Pd": 2.77, "Pd–Sn": 2.78}, "neighbours": {"Pd1, Pd2 and Pd5": "12 Pd at 2.77 to 2.82 Å [anticuboctahedron]", "Pd3": "11 Pd at 2.77 to 2.82 Å and 1 Au at 2.83 Å [cuboctahedron]", "Pd4": "11 Pd at 2.78 to 2.81 Å and 1 Sn at 2.80 Å [cuboctahedron]", "Pd6": "2 Au at 2.77 and 2.79 Å, 2 Sn at 2.78 Å and 8 Pd at 2.80 to 2.83 Å [anticuboctahedron]", "Pd7": "10 Pd at 2.77 to 2.83 Å, 1 Sn at 2.80 Å and 1 Au at 2.81 Å [cuboctahedron]", "Au": "10 Pd at 2.77 to 2.83 Å and 2 Sn at 2.81 Å [anticuboctahedron]", "Sn": "10 Pd (4 at 2.78 and 6 at 2.80 Å) and 2 Au at 2.81 Å [anticuboctahedron]"}, "lowest_mixture_of_other_formulas": [{"formula": "Pd13Sn2", "space_group": "P-1", "share_of_atoms": 0.469, "formation_energy_eV_per_atom": -0.291, "structure_is_from": "OQMD"}, {"formula": "Pd", "share_of_atoms": 0.281}, {"formula": "Pd3Au", "space_group": "Pm-3m", "share_of_atoms": 0.25, "formation_energy_eV_per_atom": -0.055, "structure_is_from": "the Materials Project"}], "energy_above_that_mixture_meV_per_atom": 40}, "structure": {"cell": {"a": 9.133, "b": 5.628, "c": 9.584}, "sites": [["Pd", "2a", 0, 0, 0], ["Pd", "2a", 0, 0, 0.4997], ["Pd", "4c", 0.2463, 0, 0.1685], ["Pd", "4c", 0.2491, 0, 0.6689], ["Pd", "4d", 0, 0.2497, 0.7497], ["Pd", "4e", 0.5, 0.2488, 0.0876], ["Pd", "8f", 0.2484, 0.2487, 0.9191], ["Au", "2b", 0.5, 0, 0.3371], ["Sn", "2b", 0.5, 0, 0.8374]], "relaxed_in": "r²SCAN", "before_relaxation": {"source": "a calculated one from the Alexandria database", "space_group": "Amm2", "cell": {"a": 9.229, "b": 5.679, "c": 9.679}, "sites": [["Pd", "2a", 0, 0, 0], ["Pd", "2a", 0, 0, 0.4998], ["Pd", "4c", 0.2467, 0, 0.1682], ["Pd", "4c", 0.249, 0, 0.6688], ["Pd", "4d", 0, 0.2499, 0.7497], ["Pd", "4e", 0.5, 0.2492, 0.0874], ["Pd", "8f", 0.2481, 0.2489, 0.919], ["Au", "2b", 0.5, 0, 0.337], ["Sn", "2b", 0.5, 0, 0.8374]]}}, "notes_on_the_results": {"notes": ["The relaxed crystal is itself among the listed phases, one from Alexandria.", "The magnetic order is undecided, since the lowest states are too close to rank with confidence. DFT often gives a metal weak moments that the real one lacks, so this one's may not be real."]}, "run_times": {"relaxation_and_ground_state": ["The learned potential PET-MAD, first guess at the structure, which DFT may not use (16 atoms): 12 s on 4 vCPUs (Intel Xeon).", "r²SCAN single point, 2 runs (16 atoms): 25 s (48 k-points, spin-polarised) and 49 s (144 k-points, light settings) on 4 vCPUs.", "r²SCAN single point, 30 runs (spin-polarised): from 9 s (16 atoms, 128 k-points, light settings) to 3.1 min (16 atoms, 960 k-points) on 16 vCPUs, summing to 28 min.", "r²SCAN relaxation (16 atoms, 180 k-points, spin-polarised, 5 steps): 25 s on 16 vCPUs (AMD EPYC).", "r²SCAN single point, 15 runs (spin-polarised, light settings): from 72 s (32 atoms, 64 k-points) to 4.2 min (32 atoms, 72 k-points) on 16 vCPUs, summing to 42 min.", "r²SCAN single point with band energies (16 atoms, 960 k-points, bands at 154 k-points, spin-polarised): 2.8 min on 16 vCPUs (Intel Xeon).", "r²SCAN single point with density of states (16 atoms, 90 k-points, 720-point k-mesh for the density of states, spin-polarised): 99 s on 16 vCPUs (Intel Xeon).", "r²SCAN+SOC single point with density of states (16 atoms, 90 k-points, 720-point k-mesh for the density of states): 3.0 min on 16 vCPUs (Intel Xeon).", "Together these used 21 vCPU-hours."]}}